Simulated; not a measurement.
{"formula": "Ga2S3", "space_group": "Cc", "property": "the optical frequencies, with the atoms that move in each", "method": {"name": "lattice dynamics at Γ, starting from the crystal as relaxed in PBE0", "program": "our DFT code", "run_in": "PBE0", "as_run": ["Our DFT code calculated the vibrations at Γ by perturbation theory in PBE0, for the relaxed crystal. The force constants come from a coarser k-mesh than usual, and are corrected by the change that r²SCAN shows between the two."], "in_general": "The harmonic frequencies at the zone centre of the primitive cell are calculated in the ground state's own method and magnetic order, for a metal or an insulator. They leave out the longitudinal shift, anharmonicity and the rest of the zone, so they can't show that a crystal is stable. Against 15 or more crystals' measurements, r²SCAN's and HSE06's highest frequency was typically 2 or 3% off, more if soft. Our DFT code gives the force constants, or VASP the forces on displaced atoms, from which our own scripts take them. The scripts impose the crystal's symmetry and the acoustic sum rule, and find the modes."}, "notes": ["Our DFT code calculated the vibrations at Γ by perturbation theory in PBE0, for the relaxed crystal. The force constants come from a coarser k-mesh than usual, and are corrected by the change that r²SCAN shows between the two."], "structure": {"cell": {"a": 11.327, "b": 6.492, "c": 7.07, "beta": 121.16}, "sites": [["Ga", "4a", 0, 0.0655, 0], ["Ga", "4a", 0.159, 0.4024, 0.4897], ["S", "4a", 0.0323, 0.4108, 0.1072], ["S", "4a", 0.2004, 0.0913, 0.6346], ["S", "4a", 0.3633, 0.4165, 0.1173]], "relaxed_in": "PBE0", "starting_structure": "a measured one from the Crystallography Open Database"}, "values": {"lowest_optical_vibration_at_Γ_in_cm⁻¹": 74, "highest_vibration_at_Γ_without_the_longitudinal_shift_in_cm⁻¹": 411}, "notes_on_the_results": {"notes": ["Optical vibrations at Γ in cm⁻¹, each with the element that has the largest share of its kinetic energy: 74 (54% Ga), 82 (64% Ga), 87 (66% S), 99 (67% Ga), 113 (61% S), 115 (77% Ga), 142 (53% Ga), 146 (68% Ga), 146 (51% Ga), 158 (60% Ga), 171 (50% S), 224 (86% S), 265 (61% Ga), 276 (50% S), 284 (52% S), 309 (72% S), 324 (80% S), 330 (81% S), 331 (83% S), 333 (81% S), 350 (96% S), 354 (88% S), 355 (94% S), 386 (64% S), 387 (69% S), 411 (79% S), 411 (80% S). In a polar crystal these are the transverse frequencies.", "Each element's frequency in cm⁻¹, if one of its atoms moved in every primitive cell, all in step, with the other atoms held, as a root mean square over sites and directions: Ga 210 and S 285. The root mean square of all the frequencies at Γ, with the three acoustic ones as zero, is 258 cm⁻¹."]}, "run_times": {"this_calculation": ["Our DFT code, PBE0 DFPT Γ-point phonons with their ground state (10 atoms, 16 k-points): 14 min on 16 vCPUs (AMD EPYC).", "Our DFT code, r²SCAN DFPT Γ-point phonons with their ground state, 2 runs (10 atoms): 10 s (16 k-points) and 15 s (72 k-points) on 16 vCPUs (AMD EPYC).", "Together these used 3.8 vCPU-hours."]}}